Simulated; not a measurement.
{"formula": "MgAgP", "space_group": "F-43m", "property": "lattice thermal conductivity", "of": {"temperature_K": 300}, "method": {"name": "the phonons' Boltzmann equation with three-phonon, four-phonon and isotope scattering, and wave-like tunnelling between branches, on forces from r²SCAN", "program": "The DFT code, phono3py 4.13 and FourPhonon 1.3, with our own scripts for the force constants", "known_error": "In our test of r²SCAN near 300 K on 7 crystals with such strongly damped phonons, it was typically a factor of 1.4 from the measured value, and mostly too low."}, "notes": ["The crystal is taken as perfectly ordered, and any mixing of its elements on one kind of site, as in a solid solution, would usually lower the conductivity, and greatly if their masses differ widely.", "The conductivity is a mean over directions, for the perfect lattice as it is at 0 K, whether or not that survives to this temperature.", "The force constants were fitted to the forces in 78 randomly displaced supercells, with Born charges found by perturbation theory with r²SCAN.", "The strongest bonds set the cubic forces' share, which says little of a loosely held atom.", "The carriers' medians are weighted by the heat that each mode carries, and that of the free path needn't be the product of the other two. These medians follow whichever modes still carry the heat, so more scattering can raise them.", "Branches are counted from the lowest at each wavevector.", "The phonons' mesh has 4,913 wavevectors, and a listed mode's share of the heat is that of all its equivalent wavevectors together. The modes nearest Γ also stand for the longer waves that the mesh misses, so their shares, and those of the lowest frequencies, depend on the mesh. The four-phonon rates are sampled at random, so the lifetime and share of a mode that is scattered mostly that way can be far off.", "Tunnelling between branches is in the conductivity, and is left out of the shares of the heat and of the medians.", "Wavevectors q are in the reciprocal axes of the conventional cell."], "caution": "Some of these results are doubtful; see the notes after them.", "structure": {"cell": {"a": 6.103}, "sites": [["Mg", "4a", 0, 0, 0], ["Ag", "4b", 0.5, 0.5, 0.5], ["P", "4c", 0.25, 0.25, 0.25]], "relaxed_in": "r²SCAN", "starting_structure": "a calculated one from the Alexandria database"}, "values": {"conductivity_W_per_m_K": 3.0, "isotopically_pure_conductivity_W_per_m_K": 3.0, "conductivity_in_100_nm_grains_W_per_m_K": 1.9, "frequency_below_which_heat_is_carried_in_100_nm_grains_cm-1": {"50%": 49, "90%": 187}, "percent_of_heat_by_the_lowest_three_branches_in_100_nm_grains": 75, "lattice_thermal_diffusivity_mm2_per_s": 1.5, "isochoric_heat_capacity_MJ_per_m3_K": 2.03, "heat_carriers": {"median_free_path_nm": 60, "median_speed_km_per_s": 2.3, "median_lifetime_ps": 26, "percent_of_heat_capacity_that_carries_half_the_heat": 0.54}, "frequency_below_which_heat_is_carried_cm-1": {"50%": 37, "90%": 169}, "percent_of_heat_by_frequency_cm-1": {"0 to 20": 14, "20 to 40": 37, "40 to 60": 29, "60 to 80": 5, "80 to 100": 0, "100 to 120": 0, "120 to 140": 0, "140 to 160": 2, "160 to 180": 6, "180 to 200": 4, "over 200": 4}, "percent_of_heat_by_branch": {"1": 27, "2": 28, "3": 29, "4": 2, "5": 5, "6": 8, "7 to 9": 1}, "modes_that_carry_the_most_heat": [{"branch": 3, "at": "q = (1/17, 1/17, 1/17)", "equivalent_wavevectors": 8, "frequency_cm-1": 27, "speed_km_per_s": 4.6, "lifetime_ps": 50, "percent_of_heat": 8.0}, {"branch": 3, "at": "q = (2/17, 0, 0)", "equivalent_wavevectors": 6, "frequency_cm-1": 31, "speed_km_per_s": 4.4, "lifetime_ps": 70, "percent_of_heat": 7.2}, {"branch": 2, "at": "q = (1/17, 1/17, 1/17)", "equivalent_wavevectors": 8, "frequency_cm-1": 14, "speed_km_per_s": 2.5, "lifetime_ps": 100, "percent_of_heat": 4.7}, {"branch": 1, "at": "q = (1/17, 1/17, 1/17)", "equivalent_wavevectors": 8, "frequency_cm-1": 14, "speed_km_per_s": 2.5, "lifetime_ps": 100, "percent_of_heat": 4.7}, {"branch": 3, "at": "q = (3/17, 1/17, 1/17)", "equivalent_wavevectors": 24, "frequency_cm-1": 48, "speed_km_per_s": 3.5, "lifetime_ps": 19, "percent_of_heat": 3.8}, {"branch": 3, "at": "q = (2/17, 2/17, 0)", "equivalent_wavevectors": 12, "frequency_cm-1": 42, "speed_km_per_s": 3.8, "lifetime_ps": 27, "percent_of_heat": 3.4}, {"branch": 2, "at": "q = (3/17, 1/17, 1/17)", "equivalent_wavevectors": 24, "frequency_cm-1": 27, "speed_km_per_s": 2.2, "lifetime_ps": 35, "percent_of_heat": 2.8}, {"branch": 1, "at": "q = (3/17, 3/17, 1/17)", "equivalent_wavevectors": 24, "frequency_cm-1": 33, "speed_km_per_s": 1.9, "lifetime_ps": 52, "percent_of_heat": 2.7}], "heat_capacity_weighted_anharmonic_linewidth_percent_of_frequency": 4.0, "cubic_forces_at_classical_thermal_displacements_percent_of_harmonic": 26, "four_phonon_percent_of_heat_carrying_phonons_scattering": 28, "tunnelling_percent_of_conductivity": 4}, "ground_state": {"method": "r²SCAN", "program": "dft", "energy_above_hull_meV_per_atom": 73, "magnetic_order": "none"}, "notes_on_the_results": {"notes": ["The conductivity would be 45% higher without four-phonon scattering, and 1% lower in the relaxation-time approximation.", "Our own correction for the longest sound waves, which phono3py's mesh samples poorly, gives 13% of the conductivity.", "The grains' walls are taken to scatter every phonon. The conductivity in grains includes 0.13 W/(m K) of tunnelling, which was calculated again with the walls' scattering added to the modes' widths.", "Tunnelling isn't calculated again for the mean values without four-phonon scattering and with one isotope of each element, but is held at 0.13 W/(m K).", "By the fitted force constants, the lowest optical mode at Γ is 124 cm⁻¹, with 39% of its kinetic energy on P, 34% on Ag and 27% on Mg; and the lowest mode of the waves that double the cell, at L, is 55 cm⁻¹, moving the atoms mostly across the wavevector, with 86% of its kinetic energy on Ag. A mode can be low because its atoms are heavy, so these shares needn't show which atom is held most loosely.", "At 300 K its phonons are strongly damped. Heat then also shifts their frequencies, which is left out, and can change the value by a third or more.", "A separate calculation of its harmonic spectrum, by frozen waves, found no imaginary mode at its own wavevectors.", "The remaining notes are on the crystal's structure and ground state.", "In r²SCAN, a gap as narrow as this crystal's is often half the real one, or less."]}, "run_times": {"this_property": ["Drawing of randomly displaced supercells: 1 s on 4 vCPUs (AMD EPYC).", "r²SCAN single point, 78 runs: from 10 s (21 atoms, 48 k-points) to 80 s (30 atoms, 48 k-points) on 16 vCPUs (Intel Xeon), summing to 29 min.", "r²SCAN single point, 4 runs (18 atoms, 48 k-points): 25 to 59 s each on 4 vCPUs (Intel Xeon), summing to 2.3 min.", "r²SCAN DFPT permittivity and Born charges with their ground state (3 atoms, 9×9×9 k-mesh, further k-points of its own for the field's response): 27 s on 4 vCPUs (Intel Xeon).", "phono3py and FourPhonon, phonon Boltzmann transport with three-phonon scattering and randomly sampled four-phonon processes, after a fit of force constants to given forces (3 atoms, 4,913 three-phonon q-points): 87 s on 16 vCPUs (AMD EPYC).", "Together these used 8.4 vCPU-hours."]}}